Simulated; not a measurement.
{"formula": "MgSc2Br6", "space_group": "C2/m", "property": "effective masses", "method": {"name": "r²SCAN+rVV10 without spin–orbit coupling or phonons, as the bare bands' conductivity masses, averaged over each edge's carriers at 300 K", "program": "The DFT code and BoltzTraP2 26.3.1", "known_error": "We have no test on magnets or on bands as narrow as its holes', whose masses depend strongly on the functional, and whose real carriers often hop as small polarons."}, "notes": ["A carrier's mass is the harmonic mean over directions.", "The distance to the next band is the least at one k-point, among the states within 0.1 eV of the edge.", "The moments are held in their order, which a real crystal may have lost at 300 K. Another order, even of nearly the same energy, can halve or double a heavy mass.", "Values are capped at 50 mₑ. A heavier mass is only rough, and the interpolation's noise can make it far too light.", "The remaining notes are on the crystal's structure and ground state.", "Without a U, the gap in r²SCAN+rVV10 of a compound with moments on an open d shell can be several times too narrow.", "r²SCAN+rVV10 can choose the wrong magnetic order, or give one to a crystal that really has none."], "caution": "Some of these results are doubtful; see the notes after them.", "structure": {"cell": {"a": 14.5, "b": 3.752, "c": 9.26, "beta": 108.41}, "sites": [["Mg", "2a", 0, 0, 0], ["Sc", "4i", 0.317, 0, 0.639], ["Br", "4i", 0.0367, 0, 0.3028], ["Br", "4i", 0.3172, 0, 0.3462], ["Br", "4i", 0.3654, 0, 0.9616]], "relaxed_in": "r²SCAN+rVV10", "starting_structure": "a calculated one from the Alexandria database"}, "values": {"electron_mass_mₑ": 2.8, "electron_masses_by_direction_mₑ": {"along b": 0.93, "along a": "over 50", "normal to the ab plane": "over 50"}, "electron_mass_within_layers_mₑ": 1.9, "electron_density_of_states_mass_mₑ": 8.4, "effective_density_of_conduction_states_at_300_K_per_cm3": 6.1e+20, "distance_to_the_next_conduction_band_of_its_spin_eV": 0.1, "hole_mass_mₑ": 3.1, "hole_masses_by_direction_mₑ": {"along a": 2.0, "along b": 2.2, "normal to the ab plane": "over 50"}, "hole_mass_within_layers_mₑ": 3.6, "hole_density_of_states_mass_mₑ": 2.9, "effective_density_of_valence_states_at_300_K_per_cm3": 1.2e+20, "distance_to_the_next_valence_band_of_its_spin_eV": 0.09}, "ground_state": {"method": "r²SCAN+rVV10", "program": "dft", "energy_above_hull_meV_per_atom": 9, "magnetic_order": "antiferromagnetic", "kind_of_order_is_decided_in_this_method": false}, "notes_on_the_results": {"notes": ["Electrons: 0.93 mₑ along b, 250 along a and 42000 normal to the ab plane, with a harmonic mean of 2.78. Within the layers the mass runs from 0.93 mₑ along b to 1200 at 26° from the normal to the ab plane, with a harmonic mean of 1.86, or 1.83 with the heavier counted as 50. Their density-of-states mass, with all bands and valleys, is 8.39 mₑ. At the edge's own wavevector, the next band of its spin lies 0.32 eV higher. Among the states within 0.1 eV of the edge, that vertical distance falls to about 0.10 eV.", "Holes: 1.97 mₑ along a, 2.16 along b and 1300 normal to the ab plane, with a harmonic mean of 3.10. Within the layers the mass runs from 2.16 mₑ along b to 10.1 at 26° from the normal to the ab plane, with a harmonic mean of 3.56. Their density-of-states mass, with all bands and valleys, is 2.87 mₑ. At the edge's own wavevector, the next band of its spin lies 0.35 eV lower. Among the states within 0.1 eV of the edge, that vertical distance falls to about 0.09 eV.", "HSE06 puts a band edge in another valley, so the masses may differ from these.", "The gap of these bands, 0.31 eV, is well under HSE06's, 0.81, so their edges may be other states than the real ones, or have other shapes.", "The magnetic cell is twice as large as the crystal's primitive cell. That folds the bands, so the next band can be the same one, brought from another wavevector.", "The remaining notes are on the crystal's structure and ground state.", "The magnetic order is undecided, since the lowest states are too close to rank with confidence."]}, "run_times": {"this_property": ["r²SCAN+rVV10 single point with band energies, 6 runs (18 atoms, 90 k-points, spin-polarised): from 20 s (bands at 1 k-point) to 2.2 min (bands at 320 k-points) on 16 vCPUs, summing to 5.3 min.", "BoltzTraP2, band interpolation and Boltzmann transport (18 atoms, 8 bands, 477 irreducible k-points): 4 s on 4 vCPUs (AMD EPYC).", "Together these used 86 vCPU-minutes."]}}